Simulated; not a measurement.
{"material": "amorphous SiO₂/largely crystalline HfO₂ with an oxide layer of 75% In and 25% Ca", "family": "dipole layers between amorphous silica and largely crystalline hafnia", "design": {"dopant": "Ca", "codopant": "In", "share": 75}, "added_cations_1e14_per_cm2": {"Ca": 1.81, "In": 5.44}, "method": "Learned potentials made this structure. NEP89 quenched the two films, and PET-MAD relaxed them, and then, with every mass set to 25 u, melted the middle of the stack at 5000 K, held it at 3200 K for 4.5 ps, cooled it to 1400 K in 9 ps and then to 100 K, and relaxed it. r²SCAN at 500 eV (PAW, Γ point, dipole correction) then relaxed it for up to 12 steps, towards 0.12 eV/Å. Atoms tagged 0 stayed where the potentials put them, and those tagged 2 moved as one body. The undoped stacks' and crystalline oxides' values were calculated beforehand in the DFT code, with the same PAW files. A threshold shift is the vacuum step of a blank, which is the same stack with a layer of HfO₂, less this stack's.", "check_against_measurements": "This method missed its check: for six elements, differences between mean shifts were 0.32 V off, where 0.25 was allowed and predicting no change gives 0.44. That supports a large change's direction, and not its size. The other quantities are unchecked. No measured shift was compared for Ca. No measured shift was compared for In.", "limits": "There is no silicon channel, gate metal or fixed charge, and the layer was put at the interface by hand. The potentials have no explicit long-range electrostatics. PET-MAD's energies favour large dipoles more than r²SCAN's do, so it probably exaggerates differences between layers. The slab's free faces can set its gap. The melt's height is fixed by an assumed volume for each oxide, which the added thickness mostly repeats.", "note": "This is one small glass. Its step scatters from glass to glass by 0.6 to 1.2 V, depending on the layer, so only the mean of many is a prediction. A state's shares are as the DFT code divides it among the atoms, and another division would give other shares.", "zero_of_the_shifts": "The blank only adds HfO₂ to HfO₂, which should shift nothing, yet its vacuum step lies 0.26 ± 0.05 V from that of the stack with no layer, for an unknown cause. So the zero of these shifts is unsure by about that much, and those from the blank were mostly more negative than the measured ones.", "threshold_shift_of_all_cells_V": {"mean": -0.485, "standard_error": 0.079, "cells": 127, "mean_from_the_stack_with_no_layer": -0.219}, "r2SCAN": {"vacuum_step_hafnia_less_silica_eV": 0.135, "slab_gap_eV": 3.008, "highest_filled_state_shares": {"O": 0.95, "Si": 0.0, "Hf": 0.05, "Ca": 0.01, "In": 0.0}, "lowest_empty_state_shares": {"O": 0.56, "Si": 0.06, "Hf": 0.02, "Ca": 0.01, "In": 0.35}, "threshold_shift_V": -0.589, "largest_force_left_eV_per_angstrom": 0.096, "dopants": {"Ca": {"effective_coordination_number": 4.25, "oxygen_bond_angstrom": 2.338, "share_of_its_oxygens_on_Si": 0.3, "share_of_its_oxygens_on_Hf": 0.7}, "In": {"effective_coordination_number": 4.24, "oxygen_bond_angstrom": 2.085, "share_of_its_oxygens_on_Si": 0.58, "share_of_its_oxygens_on_Hf": 0.62}}, "Si_O_Si_bridges": 40, "oxygens_on_one_Si": 16, "O_O_bonds": 0}, "structure_from_the_learned_potentials": {"cell_angstrom": [10.5, 10.5, 29.0], "elements": "O O Si Si Si O O O Si O O Si O O Si O Si O Si Si O O O O O Si O Si O O O O Si O Si Si O O Si O O O O Si O O O O O O Si O O Si O O O O O O Si O Si O Si Si O O O Si Si O O O O O O O Hf O O Hf O Hf O Hf Hf O Hf O Hf Hf O O Hf O O O Hf O O O O O O Hf O O Hf O O Hf O O Hf O Hf O Hf O Hf Hf Hf O Hf O Hf O O O Hf O O O O O O O O O Hf O O Hf O Ca In O Ca In O O O O O O In O In O O In In", "tags": "1110001110011001101110100001111000000010001001111010111100111110101110002211112111212211122112112221222112211121111121111221221112121211221111121111111111111111111", "positions_angstrom": [[2.682, 4.86, 12.201], [8.23, 8.951, 10.425], [1.409, 7.751, 10.398], [5.177, 0.056, 6.828], [10.236, 8.836, 7.213], [8.065, 0.122, 8.527], [10.353, 2.757, 11.822], [9.584, 0.558, 10.717], [5.848, 2.475, 11.199], [1.141, 4.42, 7.607], [4.697, 5.555, 5.647], [0.316, 1.228, 11.531], [7.191, 3.383, 11.211], [2.021, 5.082, 5.242], [1.091, 3.98, 6.041], [8.849, 10.078, 14.58], [7.01, 8.649, 11.4], [6.965, 6.523, 6.79], [9.07, 10.032, 9.617], [4.667, 4.512, 9.394], [1.27, 6.496, 9.351], [5.476, 10.496, 8.39], [8.408, 6.639, 9.29], [4.266, 1.364, 6.428], [8.49, 2.088, 6.798], [3.159, 6.142, 5.773], [2.283, 10.496, 5.457], [5.277, 10.391, 9.964], [10.078, 4.148, 13.93], [3.752, 0.293, 10.188], [4.732, 5.681, 10.56], [9.384, 10.019, 6.417], [2.674, 8.983, 5.971], [4.204, 9.258, 6.548], [2.622, 1.268, 6.441], [8.585, 3.684, 6.454], [8.774, 4.814, 7.634], [2.877, 6.382, 7.36], [2.298, 0.28, 9.511], [6.706, 0.15, 6.221], [2.934, 7.616, 5.089], [1.292, 8.655, 6.802], [7.558, 7.092, 11.754], [8.154, 0.487, 6.948], [1.854, 2.555, 5.862], [5.641, 8.899, 10.574], [3.07, 4.465, 9.153], [4.591, 6.539, 13.036], [4.991, 3.054, 9.953], [9.471, 7.399, 7.021], [10.217, 5.239, 15.162], [7.084, 4.106, 5.863], [9.359, 5.256, 11.494], [7.563, 0.077, 13.827], [6.207, 0.929, 10.779], [5.034, 2.556, 12.571], [10.009, 3.853, 5.608], [5.543, 4.683, 8.01], [1.058, 9.216, 14.896], [10.386, 7.593, 11.067], [8.984, 6.695, 10.813], [2.622, 7.316, 11.4], [1.395, 0.214, 14.356], [2.164, 1.002, 8.0], [3.675, 6.091, 11.781], [2.068, 5.464, 8.423], [7.932, 1.534, 13.207], [1.872, 9.199, 9.799], [6.229, 0.221, 14.768], [8.352, 6.4, 7.653], [6.032, 5.204, 6.537], [10.206, 9.215, 8.794], [9.402, 3.376, 22.267], [1.896, 10.236, 21.648], [7.695, 9.048, 20.22], [0.713, 0.42, 12.848], [9.66, 0.199, 18.303], [2.377, 3.245, 17.957], [3.338, 8.637, 22.096], [5.301, 9.283, 19.301], [7.824, 4.538, 20.326], [6.143, 7.394, 16.65], [9.98, 8.72, 23.911], [5.938, 3.806, 20.815], [1.927, 1.641, 23.573], [3.108, 1.6, 21.91], [6.119, 7.473, 19.928], [5.097, 5.775, 20.96], [3.602, 1.706, 18.629], [4.156, 3.418, 22.062], [8.713, 1.457, 22.062], [0.61, 0.099, 19.868], [2.24, 7.295, 17.84], [6.837, 4.792, 22.807], [6.014, 0.006, 20.878], [4.865, 3.385, 19.131], [9.793, 7.07, 22.026], [7.239, 7.783, 23.838], [5.964, 6.656, 22.886], [0.086, 8.613, 19.63], [9.907, 10.211, 21.771], [1.531, 3.592, 21.773], [2.007, 8.688, 23.726], [6.874, 2.032, 21.285], [4.38, 8.281, 16.281], [0.653, 6.963, 23.486], [1.75, 6.852, 21.788], [9.743, 1.772, 20.27], [6.364, 0.536, 16.854], [2.487, 5.162, 19.931], [1.919, 5.067, 23.796], [3.666, 8.88, 18.174], [7.025, 9.492, 12.732], [5.394, 2.494, 15.914], [8.471, 3.315, 12.672], [4.94, 6.984, 18.372], [8.746, 5.28, 22.028], [7.937, 1.815, 16.511], [8.534, 2.015, 18.499], [10.235, 3.251, 18.138], [1.378, 7.052, 19.632], [3.05, 5.213, 22.087], [0.538, 3.425, 23.467], [9.766, 7.721, 17.143], [8.409, 8.579, 22.433], [9.922, 1.46, 23.755], [6.962, 3.752, 16.038], [10.43, 5.477, 19.655], [7.282, 4.303, 13.996], [7.406, 10.373, 22.431], [1.102, 3.69, 19.681], [9.943, 5.25, 23.808], [7.34, 7.42, 14.961], [5.423, 8.428, 21.649], [7.464, 6.898, 21.451], [4.441, 1.185, 20.284], [3.968, 6.803, 23.148], [4.334, 0.06, 22.334], [7.467, 3.758, 17.977], [7.218, 9.224, 17.063], [8.785, 8.857, 18.426], [1.972, 1.843, 20.088], [6.892, 0.925, 18.833], [0.714, 10.31, 23.361], [3.012, 8.223, 20.14], [3.929, 5.064, 18.018], [6.502, 6.176, 13.598], [1.484, 1.309, 10.434], [2.164, 7.411, 15.522], [0.941, 2.925, 16.461], [1.15, 4.901, 15.885], [4.411, 0.386, 17.346], [10.484, 6.66, 14.435], [2.237, 10.378, 18.577], [0.796, 1.355, 15.332], [8.954, 4.986, 16.16], [0.728, 4.67, 12.22], [2.991, 0.391, 14.188], [4.624, 1.5, 14.218], [7.52, 6.999, 18.406], [5.801, 5.421, 16.213], [9.48, 8.313, 15.192], [8.782, 5.312, 18.372]]}, "structure_after_r2SCAN": {"cell_angstrom": [10.5, 10.5, 29.0], "elements": "O O Si Si Si O O O Si O O Si O O Si O Si O Si Si O O O O O Si O Si O O O O Si O Si Si O O Si O O O O Si O O O O O O Si O O Si O O O O O O Si O Si O Si Si O O O Si Si O O O O O O O Hf O O Hf O Hf O Hf Hf O Hf O Hf Hf O O Hf O O O Hf O O O O O O Hf O O Hf O O Hf O O Hf O Hf O Hf O Hf Hf Hf O Hf O Hf O O O Hf O O O O O O O O O Hf O O Hf O Ca In O Ca In O O O O O O In O In O O In In", "tags": "1110001110011001101110100001111000000010001001111010111100111110101110002211112111212211122112112221222112211121111121111221221112121211221111121111111111111111111", "positions_angstrom": [[2.777, 4.94, 12.174], [8.305, 9.007, 10.465], [1.44, 7.8, 10.378], [5.177, 0.056, 6.828], [10.236, 8.836, 7.213], [8.065, 0.122, 8.527], [10.413, 2.885, 11.751], [9.649, 0.643, 10.667], [5.919, 2.566, 11.185], [1.141, 4.42, 7.607], [4.697, 5.555, 5.647], [0.361, 1.346, 11.499], [7.24, 3.505, 11.126], [2.021, 5.082, 5.242], [1.091, 3.98, 6.041], [8.932, 10.352, 14.558], [7.076, 8.748, 11.451], [6.965, 6.523, 6.79], [9.107, 10.083, 9.617], [4.672, 4.551, 9.399], [1.29, 6.516, 9.35], [5.476, 10.496, 8.39], [8.392, 6.703, 9.272], [4.266, 1.364, 6.428], [8.49, 2.088, 6.798], [3.159, 6.142, 5.773], [2.283, 10.496, 5.457], [5.322, 10.453, 9.98], [10.176, 4.418, 13.832], [3.789, 0.326, 10.202], [4.764, 5.769, 10.498], [9.384, 10.019, 6.417], [2.674, 8.983, 5.971], [4.204, 9.258, 6.548], [2.622, 1.268, 6.441], [8.585, 3.684, 6.454], [8.774, 4.814, 7.634], [2.877, 6.382, 7.36], [2.338, 0.322, 9.525], [6.706, 0.15, 6.221], [2.934, 7.616, 5.089], [1.292, 8.655, 6.802], [7.613, 7.192, 11.785], [8.154, 0.487, 6.948], [1.854, 2.555, 5.862], [5.711, 8.983, 10.61], [3.072, 4.479, 9.157], [4.671, 6.671, 12.982], [4.993, 3.103, 9.969], [9.471, 7.399, 7.021], [10.333, 5.537, 15.032], [7.084, 4.106, 5.863], [9.417, 5.343, 11.396], [7.644, 0.301, 13.778], [6.261, 1.021, 10.737], [5.149, 2.665, 12.574], [10.009, 3.853, 5.608], [5.543, 4.683, 8.01], [1.113, 9.55, 14.979], [10.429, 7.664, 11.048], [8.993, 6.804, 10.796], [2.671, 7.384, 11.361], [1.433, 0.517, 14.36], [2.164, 1.002, 8.0], [3.752, 6.184, 11.753], [2.068, 5.464, 8.423], [8.013, 1.72, 13.086], [1.891, 9.247, 9.771], [6.339, 0.503, 14.747], [8.352, 6.4, 7.653], [6.032, 5.204, 6.537], [10.206, 9.215, 8.794], [9.612, 3.763, 22.204], [2.106, 10.624, 21.585], [7.895, 9.425, 20.15], [0.769, 0.574, 12.83], [9.827, 0.571, 18.274], [2.534, 3.602, 17.867], [3.549, 9.024, 22.033], [5.507, 9.639, 19.221], [8.02, 4.918, 20.258], [6.324, 7.763, 16.625], [10.19, 9.108, 23.848], [6.14, 4.188, 20.752], [2.137, 2.029, 23.51], [3.318, 1.988, 21.847], [6.297, 7.822, 19.877], [5.294, 6.16, 20.912], [3.811, 2.102, 18.567], [4.366, 3.806, 21.999], [8.923, 1.845, 21.999], [0.818, 0.483, 19.814], [2.429, 7.637, 17.802], [7.047, 5.18, 22.744], [6.218, 0.376, 20.813], [5.032, 3.795, 19.067], [10.003, 7.458, 21.962], [7.449, 8.171, 23.775], [6.174, 7.044, 22.823], [0.293, 8.995, 19.578], [10.117, 10.599, 21.708], [1.741, 3.98, 21.71], [2.218, 9.076, 23.663], [7.103, 2.417, 21.176], [4.573, 8.638, 16.241], [0.863, 7.35, 23.423], [1.96, 7.24, 21.725], [9.982, 2.186, 20.206], [6.561, 0.859, 16.83], [2.665, 5.531, 19.858], [2.129, 5.455, 23.733], [3.849, 9.255, 18.126], [7.107, 9.655, 12.738], [5.539, 2.82, 15.926], [8.534, 3.519, 12.575], [5.133, 7.311, 18.315], [8.956, 5.668, 21.964], [8.108, 2.168, 16.479], [8.705, 2.403, 18.485], [10.39, 3.658, 18.074], [1.571, 7.417, 19.601], [3.26, 5.6, 22.024], [0.749, 3.812, 23.404], [9.942, 7.978, 17.136], [8.619, 8.967, 22.37], [10.132, 1.847, 23.692], [7.132, 4.049, 16.006], [10.604, 5.857, 19.636], [7.404, 4.494, 13.943], [7.616, 10.761, 22.368], [1.274, 4.058, 19.634], [10.153, 5.638, 23.744], [7.487, 7.716, 14.919], [5.633, 8.816, 21.586], [7.67, 7.289, 21.388], [4.657, 1.572, 20.216], [4.178, 7.191, 23.085], [4.544, 0.448, 22.271], [7.635, 4.141, 17.928], [7.437, 9.559, 17.01], [9.006, 9.204, 18.404], [2.193, 2.233, 20.022], [7.079, 1.28, 18.78], [0.924, 10.697, 23.298], [3.221, 8.592, 20.081], [4.049, 5.448, 17.931], [6.52, 6.359, 13.752], [1.543, 1.383, 10.416], [2.204, 7.722, 15.538], [1.083, 3.275, 16.392], [1.28, 5.235, 15.751], [4.595, 0.741, 17.304], [10.559, 6.979, 14.344], [2.429, 10.746, 18.53], [0.807, 1.756, 15.197], [9.091, 5.28, 16.059], [0.817, 4.78, 12.108], [3.033, 0.706, 14.216], [4.698, 1.765, 14.304], [7.697, 7.359, 18.363], [5.967, 5.778, 16.04], [9.56, 8.589, 15.183], [8.992, 5.696, 18.279]]}, "run_times": ["melt and quench of 2 cells with the learned potential PET-MAD, 64 runs (163 atoms): 2,152 to 5,158 s each on 4 vCPUs (AMD EPYC, Intel Xeon).", "r²SCAN relaxation, 127 runs (163 atoms): 127 to 1,056 s each on 16 vCPUs (AMD EPYC, Intel Xeon).", "HSE06 single point, 4 runs (163 atoms): 449 to 488 s each on 16 vCPUs (AMD EPYC)."]}